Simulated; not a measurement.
{"material": "amorphous P₀.₈Si₀.₂O₂.₀₆N₀.₂₃ on GaN", "family": "amorphous insulators on GaN and silicon carbide", "design": {"channel": "GaN", "host": "P", "guest": "Si", "share": 0.2, "nitrogen": 0.1}, "what": "one cell of amorphous P₀.₈Si₀.₂O₂.₀₆N₀.₂₃", "formula": "N8O72P28Si7", "method": "Quenched from the melt with the learned potential PET-MAD, which also gave the vibrations, and relaxed with its cell in r²SCAN (our DFT code). The gap with vibrations is from one snapshot, so its difference from the gap at rest is noisy. A gap is at Γ. It passes over one filled level for every 20 anions, and up to as many empty ones that are spread over fewer than ten atoms. The optical permittivity is from r²SCAN in VASP.", "check_against_measurements": {"summary": "Barriers for holes were compared with 18 photoemission values from three groups, mostly of simple oxides on GaN. A change of insulator within one group's values was 0.63 eV off, against 1.03 eV for predicting no change, but among the metal oxides alone it was hardly better than predicting no change. Barriers for electrons failed the same check (1.6 eV off, no better than no change), and oxynitrides, the interface's own dipole and the other properties are unchecked.", "properties": {"barrier for holes": {"bar": "missed, with an error in a change of 0.63 eV, where 0.5 was allowed and predicting no change gives 1.03", "least_change_taken_as_resolved": "0.65 eV"}}, "failed": {"barrier for electrons": "an error in a change of 1.63 eV, against a bar of 0.50 and 1.60 for predicting no change"}}, "known_limit": "Against 12 measured cases on GaN and SiC, ten of this method's conduction edges were within about 0.8 eV, as often high as low. MgO's was about 3 eV too low, and that of an oxide of Al and Ti 1.5 eV too high. So a change in the barrier for electrons between insulators was no better than predicting none.", "caveats": ["By our own rule, a cell is partly crystallised if its cations' strongest Bragg peak is over half a perfect crystal's. Glassy ones have 0.15 to 0.4 of it, and some lie between.", "The hybrid's gaps of these glasses can miss those of real films by about 2 eV either way. Silica's is 9.9 eV against a measured 8.9 (Afanas'ev and Stesmans, 2000), and MgO's barriers on GaN are 2.3 eV for holes and 0.1 for electrons, against a measured 1.2 and 2.8 (Supardan and colleagues, 2019)."], "quench_ps": 14.1, "partly_crystallised": false, "density_g_cm3": 1.961, "optical_permittivity_zz": 2.091, "gap_ev": {"r2scan": 4.835, "hse06": 5.955, "dielectric_dependent_pbe0": 9.206, "dielectric_dependent_pbe0_with_vibrations": 8.833}, "cations": {"P": {"anions_around": 3.964, "median_bond_angstrom": 1.572}, "Si": {"anions_around": 4.0, "median_bond_angstrom": 1.614}}, "largest_force_left_ev_angstrom": 0.031, "structure_from_learned_potential": {"lattice_angstrom": [[13.107, 0.0, 0.0], [0.0, 13.107, 0.0], [0.0, 0.0, 13.107]], "sites_fractional": [["P", 0.6602, 0.4451, 0.1695], ["O", 0.4971, 0.5383, 0.8488], ["O", 0.5656, 0.4613, 0.4608], ["O", 0.3807, 0.065, 0.8046], ["O", 0.6376, 0.8704, 0.9794], ["O", 0.2856, 0.8395, 0.3062], ["P", 0.3096, 0.0792, 0.8977], ["P", 0.3871, 0.872, 0.2803], ["O", 0.7829, 0.7469, 0.6015], ["O", 0.8048, 0.9219, 0.3338], ["O", 0.4355, 0.3485, 0.8006], ["O", 0.4335, 0.537, 0.5932], ["Si", 0.4758, 0.3756, 0.0612], ["O", 0.5281, 0.0146, 0.6962], ["O", 0.6421, 0.5352, 0.2482], ["O", 0.5371, 0.3272, 0.9672], ["O", 0.3811, 0.1503, 0.9721], ["O", 0.4169, 0.4827, 0.0384], ["O", 0.7734, 0.1043, 0.436], ["O", 0.6587, 0.8846, 0.6652], ["P", 0.5453, 0.607, 0.2603], ["P", 0.6833, 0.434, 0.7223], ["O", 0.9721, 0.3374, 0.2299], ["O", 0.2248, 0.5159, 0.0615], ["P", 0.7134, 0.2453, 0.2578], ["P", 0.5082, 0.4621, 0.556], ["O", 0.2767, 0.9857, 0.9464], ["N", 0.7059, 0.0184, 0.2023], ["O", 0.5999, 0.4696, 0.6526], ["O", 0.4286, 0.8346, 0.1722], ["O", 0.5188, 0.0707, 0.1466], ["O", 0.7623, 0.7182, 0.7865], ["O", 0.3553, 0.6553, 0.1013], ["O", 0.0024, 0.1787, 0.5169], ["P", 0.4863, 0.7519, 0.721], ["Si", 0.3202, 0.3783, 0.7759], ["O", 0.5494, 0.6733, 0.1569], ["O", 0.961, 0.3468, 0.6079], ["O", 0.9119, 0.8275, 0.7306], ["P", 0.9229, 0.269, 0.522], ["P", 0.0316, 0.104, 0.4221], ["O", 0.7149, 0.4724, 0.0776], ["Si", 0.4691, 0.1192, 0.7353], ["O", 0.8853, 0.2687, 0.7831], ["N", 0.5333, 0.8386, 0.809], ["O", 0.3244, 0.2569, 0.489], ["P", 0.604, 0.9424, 0.7509], ["P", 0.7106, 0.993, 0.9433], ["O", 0.1364, 0.072, 0.4221], ["O", 0.3186, 0.5054, 0.7722], ["P", 0.5702, 0.7987, 0.9241], ["P", 0.4333, 0.0978, 0.2282], ["P", 0.849, 0.7433, 0.6987], ["Si", 0.4515, 0.7318, 0.1089], ["O", 0.8315, 0.235, 0.5934], ["P", 0.3231, 0.5584, 0.038], ["N", 0.6351, 0.813, 0.4721], ["O", 0.4468, 0.5596, 0.2756], ["Si", 0.7152, 0.8473, 0.5586], ["P", 0.007, 0.5983, 0.7433], ["P", 0.5872, 0.8021, 0.3687], ["O", 0.3354, 0.1207, 0.1549], ["P", 0.7415, 0.9074, 0.2323], ["O", 0.072, 0.2706, 0.9035], ["O", 0.2489, 0.3436, 0.8695], ["O", 0.6421, 0.3591, 0.8033], ["O", 0.7138, 0.3634, 0.2419], ["O", 0.4136, 0.179, 0.6445], ["O", 0.3991, 0.2885, 0.1034], ["N", 0.6693, 0.9955, 0.8294], ["N", 0.2184, 0.2398, 0.0384], ["O", 0.4005, 0.6857, 0.7728], ["O", 0.8154, 0.9643, 0.9629], ["O", 0.4708, 0.8346, 0.3608], ["O", 0.9507, 0.0167, 0.4306], ["O", 0.5421, 0.1873, 0.8076], ["P", 0.179, 0.2559, 0.9233], ["O", 0.599, 0.0364, 0.3992], ["O", 0.5863, 0.6754, 0.7148], ["O", 0.479, 0.7654, 0.9898], ["O", 0.5521, 0.3972, 0.1554], ["O", 0.993, 0.5022, 0.7962], ["O", 0.6347, 0.8526, 0.2733], ["O", 0.4592, 0.801, 0.6269], ["O", 0.6233, 0.1762, 0.5394], ["O", 0.9024, 0.6341, 0.6913], ["O", 0.4557, 0.1795, 0.2981], ["O", 0.5851, 0.6825, 0.3441], ["O", 0.6557, 0.2228, 0.3543], ["O", 0.6252, 0.6894, 0.9031], ["O", 0.7883, 0.8375, 0.1603], ["O", 0.8, 0.9308, 0.5314], ["O", 0.3322, 0.6091, 0.9258], ["P", 0.3943, 0.5761, 0.8283], ["P", 0.6409, 0.0798, 0.1275], ["O", 0.0918, 0.6671, 0.7252], ["N", 0.7875, 0.4111, 0.6765], ["O", 0.2958, 0.3293, 0.6659], ["N", 0.6491, 0.0734, 0.0091], ["P", 0.931, 0.2709, 0.3074], ["O", 0.6609, 0.2005, 0.1604], ["P", 0.3735, 0.2779, 0.585], ["P", 0.6509, 0.1255, 0.444], ["Si", 0.5386, 0.3044, 0.8463], ["P", 0.3253, 0.203, 0.0674], ["N", 0.8972, 0.3127, 0.416], ["O", 0.8257, 0.2133, 0.2587], ["O", 0.699, 0.54, 0.7973], ["O", 0.9967, 0.1683, 0.3246], ["P", 0.6669, 0.6502, 0.7984], ["O", 0.4031, 0.9915, 0.2751], ["O", 0.2259, 0.1561, 0.8596], ["Si", 0.8288, 0.9949, 0.4307], ["P", 0.8636, 0.3165, 0.6862], ["O", 0.4721, 0.3463, 0.5874]]}, "structure_after_r2scan": {"lattice_angstrom": [[11.642, -0.125, 0.56], [-0.125, 12.789, 0.079], [0.56, 0.079, 13.271]], "sites_fractional": [["P", 0.67, 0.4503, 0.1571], ["O", 0.482, 0.5254, 0.8515], ["O", 0.5234, 0.4712, 0.4708], ["O", 0.3391, 0.0556, 0.8184], ["O", 0.6499, 0.8702, 0.9705], ["O", 0.2428, 0.8488, 0.3278], ["P", 0.2649, 0.0623, 0.9214], ["P", 0.3617, 0.8732, 0.2963], ["O", 0.7994, 0.7453, 0.5862], ["O", 0.8301, 0.9235, 0.3152], ["O", 0.3828, 0.3308, 0.8493], ["O", 0.4228, 0.5519, 0.636], ["Si", 0.4704, 0.3705, 0.0679], ["O", 0.5161, 0.0132, 0.7016], ["O", 0.6458, 0.5327, 0.2441], ["O", 0.5418, 0.3266, 0.9689], ["O", 0.3501, 0.1359, 0.985], ["O", 0.4112, 0.4834, 0.0559], ["O", 0.7985, 0.1109, 0.4158], ["O", 0.6665, 0.8875, 0.6592], ["P", 0.5395, 0.6072, 0.2636], ["P", 0.6926, 0.4339, 0.7123], ["O", 0.026, 0.3645, 0.2161], ["O", 0.191, 0.4938, 0.0923], ["P", 0.7446, 0.2518, 0.2351], ["P", 0.4927, 0.4737, 0.5792], ["O", 0.2367, 0.9628, 0.9716], ["N", 0.7297, 0.0187, 0.1846], ["O", 0.6231, 0.4772, 0.6312], ["O", 0.4055, 0.8339, 0.1861], ["O", 0.5212, 0.0775, 0.1475], ["O", 0.7817, 0.7218, 0.7722], ["O", 0.3255, 0.6505, 0.122], ["O", 0.0532, 0.1827, 0.4857], ["P", 0.4694, 0.7497, 0.7325], ["Si", 0.261, 0.3667, 0.8136], ["O", 0.5458, 0.6757, 0.1608], ["O", 0.0059, 0.3554, 0.5749], ["O", 0.9447, 0.8404, 0.6947], ["P", 0.9618, 0.2722, 0.4985], ["P", 0.0886, 0.1123, 0.3882], ["O", 0.7172, 0.4923, 0.0602], ["Si", 0.4429, 0.1133, 0.7472], ["O", 0.9531, 0.2677, 0.7552], ["N", 0.5261, 0.8381, 0.8151], ["O", 0.2989, 0.2771, 0.5182], ["P", 0.6056, 0.9445, 0.749], ["P", 0.733, 0.9986, 0.925], ["O", 0.2064, 0.0795, 0.382], ["O", 0.2733, 0.4968, 0.8054], ["P", 0.5683, 0.7986, 0.9257], ["P", 0.4234, 0.1004, 0.2362], ["P", 0.8769, 0.7492, 0.6746], ["Si", 0.4335, 0.731, 0.1214], ["O", 0.8653, 0.2318, 0.5827], ["P", 0.2973, 0.5492, 0.0622], ["N", 0.6309, 0.814, 0.4721], ["O", 0.4261, 0.5609, 0.2877], ["Si", 0.7249, 0.8484, 0.5479], ["P", 0.0586, 0.6031, 0.7043], ["P", 0.5815, 0.8021, 0.3718], ["O", 0.3116, 0.1094, 0.1716], ["P", 0.7583, 0.9053, 0.2215], ["O", 0.9833, 0.2306, 0.9775], ["O", 0.1627, 0.3309, 0.9003], ["O", 0.6196, 0.3594, 0.7835], ["O", 0.7487, 0.3724, 0.2133], ["O", 0.3886, 0.1766, 0.6589], ["O", 0.376, 0.2819, 0.1067], ["N", 0.6802, 0.0017, 0.8183], ["N", 0.1703, 0.2226, 0.071], ["O", 0.3746, 0.6825, 0.7961], ["O", 0.8518, 0.9698, 0.9298], ["O", 0.448, 0.824, 0.3704], ["O", 0.9959, 0.0222, 0.3961], ["O", 0.5223, 0.1826, 0.8148], ["P", 0.1077, 0.2328, 0.9682], ["O", 0.5994, 0.0453, 0.3946], ["O", 0.5838, 0.676, 0.7171], ["O", 0.4656, 0.7665, 0.0011], ["O", 0.5545, 0.3855, 0.1576], ["O", 0.0531, 0.4924, 0.7293], ["O", 0.6321, 0.8626, 0.2762], ["O", 0.4381, 0.8017, 0.6431], ["O", 0.6319, 0.1953, 0.5222], ["O", 0.9385, 0.6384, 0.6663], ["O", 0.443, 0.1902, 0.2971], ["O", 0.5896, 0.6815, 0.3426], ["O", 0.6727, 0.2307, 0.3331], ["O", 0.6252, 0.6855, 0.9005], ["O", 0.8039, 0.8246, 0.1542], ["O", 0.8233, 0.933, 0.5107], ["O", 0.3058, 0.602, 0.9512], ["P", 0.367, 0.5674, 0.8468], ["P", 0.6589, 0.0828, 0.1155], ["O", 0.1447, 0.6858, 0.7072], ["N", 0.8147, 0.4038, 0.6789], ["O", 0.2504, 0.3191, 0.7029], ["N", 0.6652, 0.0772, 0.998], ["P", 0.9788, 0.2846, 0.2862], ["O", 0.6904, 0.205, 0.142], ["P", 0.3446, 0.2834, 0.6153], ["P", 0.6615, 0.1371, 0.4299], ["Si", 0.5154, 0.3016, 0.8543], ["P", 0.2932, 0.1906, 0.0843], ["N", 0.9274, 0.3147, 0.397], ["O", 0.8704, 0.2205, 0.2354], ["O", 0.7084, 0.5379, 0.7883], ["O", 0.0586, 0.1841, 0.2959], ["P", 0.6736, 0.6506, 0.7927], ["O", 0.4024, 0.991, 0.2892], ["O", 0.1659, 0.1375, 0.8975], ["Si", 0.8576, 0.9982, 0.4077], ["P", 0.9079, 0.3157, 0.6683], ["O", 0.4526, 0.3575, 0.6278]]}, "run_times": ["r²SCAN and HSE06 on the channel's crystal in our DFT code (4 atoms): 11 s on 16 vCPUs (Intel Xeon).", "melt, quench and vibrations of the glass with PET-MAD, 6 runs (115 atoms): 2,274 to 3,278 s each on 4 vCPUs (AMD EPYC).", "r²SCAN relaxation of the glass in our DFT code, 4 runs (115 atoms): 435 to 1,840 s each on 16 vCPUs (Intel Xeon).", "levels of the glass in our DFT code, once with HSE06 and twice with dielectric-dependent PBE0, 4 runs (115 atoms): 357 to 500 s each on 16 vCPUs (Intel Xeon).", "r²SCAN relaxation of the glass in our DFT code, with no result, 2 runs: 2,215 to 2,988 s each on 16 vCPUs (Intel Xeon).", "melt and quench of the insulator on the channel with PET-MAD, 10 runs (295 atoms): 1,268 to 2,234 s each on 16 vCPUs (AMD EPYC).", "r²SCAN relaxation of the stack in our DFT code, 10 runs (385 atoms): 686 to 2,005 s each on 16 vCPUs (Intel Xeon)."]}